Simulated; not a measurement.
{"formula": "La5AgSe8", "space_group": "I-4", "property": "Pockels effect", "method": {"name": "r²SCAN perturbation theory for χ⁽²⁾, the Raman tensors and the Born charges, and r²SCAN+rVV10 finite displacements for the vibrations at Γ, in a clamped cell at 0 K and at low optical frequency", "program": "The DFT code, with our own scripts for combining those by Veithen, Gonze and Ghosez's formula", "known_error": "The error of these figures isn't known, since our tests against measurement counted no such run."}, "notes": ["The remaining notes are on the crystal's structure and ground state.", "r²SCAN+rVV10 puts Cu's and Ag's filled d levels too high, so such a compound's gap is typically 0.6 to 1.1 eV too narrow, and can close."], "structure": {"cell": {"a": 8.982, "c": 9.111}, "sites": [["Ag", "2a", 0, 0, 0], ["La", "2c", 0, 0.5, 0.25], ["La", "8g", 0.1303, 0.251, 0.6317], ["Se", "8g", 0.0684, 0.3176, 0.955], ["Se", "8g", 0.0777, 0.1806, 0.3138]], "relaxed_in": "r²SCAN+rVV10", "starting_structure": "a calculated one from the Materials Project"}, "values": {"largest_r_pm_per_V": null, "largest_n3r_pm_per_V": null, "largest_n3r_over_the_permittivity_along_the_field_pm_per_V": null}, "ground_state": {"method": "r²SCAN+rVV10", "program": "dft", "energy_above_hull_meV_per_atom": 16, "magnetic_order": "none"}, "notes_on_the_results": {"notes": ["This run failed a check, so its figures are only in these notes, as calculated, and aren't given as values. A polar vibration, at 11 cm⁻¹, is too near zero to tell whether the crystal would distort, since for such a vibration a real frequency under 20 cm⁻¹ can't be told from an imaginary one. That vibration's kinetic energy is 91% Ag. The polar vibrations' springs are so weak, above all that of the one at 11 cm⁻¹, that an error of 0.06 eV/Å² in the force constants could change the result by more than a quarter.", "The electrons' response keeps r²SCAN's own gap, which is about 1.8 eV on its k-mesh, though a mesh can miss the band edges. The cell is clamped, as above its acoustic resonances, so the part that a piezoelectric strain adds is left out.", "r in pm/V, with its electrons' and its ions' parts in brackets, and x, y and z along a, b and c: r₆₃ = −2.57 (−0.46, −2.11), r₁₃ = −2.44 (−0.07, −2.37), r₅₁ = −0.59 (−0.08, −0.51), r₄₁ = −0.56 (−0.47, −0.09), and symmetry gives the rest.", "The largest coefficient for any polarisation of the light and direction of the field is 3.54 pm/V, for light polarised at θ = 90° from z and φ = 23° from x, and a field along c. The clamped permittivity along that field is 41.4.", "Of that coefficient, taken as positive, the electrons give +0.38 pm/V and the ions +3.16. The ions' largest parts come from the vibrations at 11 cm⁻¹ (+3.08 pm/V, with its kinetic energy 91% on Ag) and 138 cm⁻¹ (+0.66 pm/V, with 70% on Se and 30% on La). With the force constants stiffer by an assumed error of 0.06 eV/Å², the largest r would be about 1.84 pm/V. With them as much softer, it could change far more.", "The electrons' refractive index n at low frequency is 2.934 for light polarised across c and 2.904 along it. A field E changes the refractive index n by −n³rE/2.", "The product n³r reaches 89.5 pm/V, for about the same light and field as r.", "The ratio of n³r to the clamped permittivity along the field reaches 2.16 pm/V, for about the same light and field as r."]}, "run_times": {"this_property": ["r²SCAN DFPT Raman tensors and χ⁽²⁾ with their ground state (14 atoms, 3×3×3 k-mesh, 4×4×4 k-mesh for the density and further k-points of its own for the field's response): 5.2 min on 16 vCPUs (Intel Xeon).", "r²SCAN+rVV10 finite-difference Γ-point phonons with their ground state (14 atoms, 45 k-points): 4.2 min on 16 vCPUs (AMD EPYC).", "r²SCAN DFPT permittivity and Born charges with their ground state (14 atoms, 45 k-points, further k-points of its own for the field's response): 28 s on 16 vCPUs (AMD EPYC).", "Together these used 2.6 vCPU-hours."]}}